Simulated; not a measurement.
{"formula": "Fe4RhPd5", "space_group": "C2/m", "property": "relaxed structure and formation energy", "method": {"name": "r²SCAN", "program": "dft", "known_error": "On magnetic metals in our tests, it missed measured formation enthalpies by 0.08 eV per atom and volumes by 2% on average. Its competing phases and elements may have used any of our builds. Put on one zero, their energies agreed within 0.13 meV per atom in nine of ten, but about one magnetic run in fifty ended in another state."}, "notes": ["A learned potential took the relaxation's first steps, and DFT finished it. No distortion of lower symmetry was looked for, except any that an order of spins or orbitals brings, so the crystal may be unstable against one.", "The hull is built from a list of measured and predicted phases of these elements, in the same method. Most of those were relaxed by a learned potential and then loosely by DFT, which in a few left the potential's cell as it was.", "In our tests the cohesive energies of 22 transition metals missed by 0.4 eV per atom on average, and a compound carries its elements' errors in proportion.", "The states at the Fermi level are averaged over about 0.1 eV.", "A label such as Fe1 counts that element's sites, in the structure's order.", "The formation energy is relative to ferromagnetic bcc Fe, fcc Rh and fcc Pd (ferromagnetic in r²SCAN, unlike the real metal; the moments lower that metal by about 10 meV per Pd atom).", "Our list of phases has no other structure of this formula, so none was compared.", "r²SCAN puts the magnetic metals Cr, Fe and Co too low in energy beside many of their compounds, so one that has been made can seem unstable, most of all where that element is among its competing phases. In our tests, the formation energies of CoSb, Co₂P, Zr₂Co, HfCo₂, FeGe, FeSi and Cr₃Si lay about 0.1 to 0.2 eV per atom above measured ones, but those of Pt's alloys with Cr or Fe (CrPt₃, FePt, FePt₃ and Fe₃Pt) lay about as far below.", "The calculation leaves out spin–orbit coupling, which is strong on Rh, and can change or remove the moments, and with them the order and any gap.", "r²SCAN can give a metal moments that are too large, or that the real one lacks, and can choose the wrong order."], "values": {"formation_energy_eV_per_atom": -0.122, "energy_above_hull_meV_per_atom": 53, "cohesive_energy_eV_per_atom": 4.58, "band_gap_eV": 0.0, "states_at_fermi_level_per_eV_per_atom": 0.8, "unenhanced_sommerfeld_coefficient_mJ_per_K2_per_mol_of_atoms": 1.89, "density_g_per_cm3": 10.23, "volume_Å3_per_atom": 13.93, "magnetic_order": "ferromagnetic", "kind_of_order_is_decided_in_this_method": true, "net_moment_μB_per_formula_unit": 15.77, "dimensions_of_bonding": 3, "is_polar": false, "nearest_neighbours_Å": {"Fe–Pd": 2.6, "Fe–Rh": 2.65}, "neighbours": {"Fe1": "7 Pd at 2.60 to 2.72 Å, 1 Rh at 2.66 Å and 4 Fe (2 at 2.77 and 2 at 2.78 Å) [cuboctahedron]", "Fe2": "2 Rh at 2.65 Å, 8 Pd at 2.68 to 2.74 Å and 2 Fe at 2.77 Å [cuboctahedron]", "Rh": "6 Fe (4 at 2.65 and 2 at 2.66 Å) and 6 Pd (2 at 2.71 and 4 at 2.76 Å) [cuboctahedron]", "Pd1": "4 Fe at 2.71 Å, 2 Rh at 2.71 Å and 6 Pd at 2.73 Å [cuboctahedron]", "Pd2": "7 Fe at 2.64 to 2.72 Å and 5 Pd (2 at 2.71, 1 at 2.73 and 2 at 2.76 Å) [cuboctahedron]", "Pd3": "6 Fe at 2.60 to 2.74 Å, 4 Pd (2 at 2.73 and 2 at 2.76 Å) and 2 Rh at 2.76 Å [cuboctahedron]"}, "shortest_distances_of_other_pairs_Å": {"Rh–Rh": 3.84}, "lowest_mixture_of_other_formulas": [{"formula": "FePd2", "space_group": "I4/mmm", "share_of_atoms": 0.75, "formation_energy_eV_per_atom": -0.161, "structure_is_from": "Alexandria"}, {"formula": "Fe5Rh3", "space_group": "Cmmm", "share_of_atoms": 0.15, "formation_energy_eV_per_atom": -0.212, "structure_is_from": "Alexandria"}, {"formula": "Fe9Rh7", "space_group": "Pm-3m", "share_of_atoms": 0.1, "formation_energy_eV_per_atom": -0.226, "structure_is_by_analogy": true}], "energy_above_that_mixture_meV_per_atom": 53}, "structure": {"cell": {"a": 13.819, "b": 3.843, "c": 5.423, "beta": 104.62}, "sites": [["Fe", "4i", 0.1984, 0, 0.1006], ["Fe", "4i", 0.4043, 0, 0.6989], ["Rh", "2a", 0, 0, 0], ["Pd", "2c", 0, 0, 0.5], ["Pd", "4i", 0.2041, 0, 0.6051], ["Pd", "4i", 0.3945, 0, 0.1872]], "relaxed_in": "r²SCAN", "before_relaxation": {"source": "a calculated one from the Alexandria database", "space_group": "C2/m", "cell": {"a": 13.863, "b": 3.837, "c": 5.463, "beta": 103.16}, "sites": [["Fe", "4i", 0.1991, 0, 0.1], ["Fe", "4i", 0.4021, 0, 0.703], ["Rh", "2a", 0, 0, 0], ["Pd", "2c", 0, 0, 0.5], ["Pd", "4i", 0.2039, 0, 0.6057], ["Pd", "4i", 0.3951, 0, 0.1877]]}}, "run_times": {"relaxation_and_ground_state": ["The learned potential PET-OMat, first guess at the structure, which DFT may not use (10 atoms): 10 s on 4 vCPUs (AMD EPYC).", "r²SCAN single point, 2 runs (10 atoms): 12 s (243 k-points, light settings) and 16 s (72 k-points, spin-polarised) on 4 vCPUs (AMD EPYC).", "r²SCAN single point, 31 runs (spin-polarised): from 10 s (10 atoms, 240 k-points, light settings) to 62 s (20 atoms, 336 k-points) on 16 vCPUs, summing to 12 min.", "r²SCAN relaxation, 4 runs (spin-polarised): from 36 s (10 atoms, 280 k-points, 8 steps) to 63 s (20 atoms, 140 k-points, 6 steps) on 16 vCPUs (AMD EPYC), summing to 3.1 min.", "r²SCAN single point with band energies, 2 runs (10 atoms, 720 k-points, bands at 216 k-points, spin-polarised): 37 to 38 s each on 16 vCPUs (AMD EPYC).", "Together these used 4.5 vCPU-hours."]}}